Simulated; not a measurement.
{"formula": "MgRu2O6", "space_group": "P321", "property": "dielectric response", "method": {"name": "PBEsol+U (U = 3.5 eV on Ru) perturbation theory, at 0 K", "program": "dft", "known_error": "In our tests of PBEsol on magnetic insulators, nearly all with a U, the electronic permittivity was typically 17% above the measured one (17 crystals, whose mean errors ran from 5 to 40%), and the static one typically 15% off, mostly too high, and at worst by about 43% (19, many measured at room temperature), but no tested crystal had a moment on a 4d or 5d metal."}, "notes": ["HSE06, or a U, can also open a gap in a crystal that is really a metal, and an insulator's response then doesn't apply to it.", "The remaining notes are on the crystal's structure and ground state.", "Without a U, r²SCAN can turn an insulating oxide or halide with moments into a metal.", "r²SCAN can give a metal moments that are too large, or that the real one lacks, and can choose the wrong order."], "caution": "Some of these results are doubtful; see the notes after them.", "values": {"static_permittivity": null, "electronic_permittivity": null, "ionic_permittivity": null, "refractive_index": null, "principal_refractive_indices": null, "birefringence": null, "reflectance_below_the_gap": null, "electronic_polarisability_Å3_per_formula_unit": null, "static_permittivity_tensor": null, "electronic_permittivity_tensor": null, "born_charges_e": null, "infrared_active_frequencies_cm-1": null, "permittivity_that_each_adds": null, "other_optical_frequencies_cm-1": null, "highest_polar_longitudinal_frequency_cm-1": null}, "structure": {"cell": {"a": 8.559, "c": 4.312}, "sites": [["Mg", "1a", 0, 0, 0], ["Mg", "2d", "1/3", "2/3", 0.4974], ["Ru", "3e", 0.3438, 0, 0], ["Ru", "3f", 0.6775, 0, 0.5], ["O", "6g", 0.1029, 0.5583, 0.2504], ["O", "6g", 0.1107, 0.2307, 0.2436], ["O", "6g", 0.2157, 0.4357, 0.7435]], "relaxed_in": "r²SCAN", "starting_structure": "a calculated one from the Alexandria database"}, "ground_state": {"method": "r²SCAN", "program": "dft", "energy_above_hull_meV_per_atom": 52, "magnetic_order": "ferrimagnetic"}, "notes_on_the_results": {"notes": ["No permittivity is given. In r²SCAN the gap is under 0.3 eV, so the crystal was relaxed again in PBEsol+U, with a U of 3.5 eV on Ru. These results are for that crystal, and the structure that is given is the one from which it began. The new cell is 0.3% smaller. In PBEsol+U the crystal has no gap, so it screens a steady field completely.", "The crystal has no gap in r²SCAN, and a separate run found one of 1.04 eV in HSE06.", "The remaining notes are on the crystal's structure and ground state.", "The crystal lies 52 meV per atom above another structure of this formula, one from OQMD in space group P4_2/mnm.", "Its opposed Ru moments are equal, as in an antiferromagnet, and it counts as ferrimagnetic only because no symmetry relates their sites.", "The ground state leaves out spin–orbit coupling, which is strong on Ru, and can change or remove the moments, and with them the order and any gap."]}, "run_times": {"this_property": ["PBEsol+U single point, 6 runs (27 atoms, 36 k-points, spin-polarised): 18 to 46 s each on 4 vCPUs, summing to 2.8 min.", "PBEsol+U single point (27 atoms, 360 k-points, spin-polarised): 40 s on 16 vCPUs (AMD EPYC).", "PBEsol+U search for the lowest filling of the orbitals (27 atoms, 16 k-points, spin-polarised, light settings): 9 s on 4 vCPUs (AMD EPYC).", "PBEsol+U relaxation, 2 runs (27 atoms, spin-polarised): 18 s (84 k-points, 5 steps) and 21 s (180 k-points, 2 steps) on 16 vCPUs (AMD EPYC).", "PBEsol+U single point with band energies, 5 runs (27 atoms, 360 k-points, spin-polarised): from 30 s (bands at 7 k-points) to 2.0 min (bands at 318 k-points) on 16 vCPUs (AMD EPYC), summing to 4.7 min.", "Together these used 1.8 vCPU-hours."]}}